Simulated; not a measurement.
{"material": "amorphous Si₅₅H₃₁N₁₄ at 1.885 g/cm³", "family": "covalent amorphous films", "design": {"base": "Si", "second": "N", "second_percent": 14, "third": "H", "third_percent": 31, "fourth": null, "fourth_percent": 0, "packing": 82}, "nominal_atomic_percent": {"H": 31.0, "N": 14.0, "Si": 55.0}, "method": "Learned potentials (NEPs) cooled 6 melts of about 129 atoms (starting temperature 2900 to 3200 K) at 6.3 to 27 K/ps, at the design's density. Of several coolings of each, the amorphous one of lowest energy was annealed by the learned potential PET-MAD. The amorphous ones were 6 from NEP89. r²SCAN+rVV10 then relaxed each glass's atoms at 0 K. Springs hindered gas molecules from forming while it was hot, and where there is Si they also hinder any O from bonding to C or H. The density is an input. So fast a quench leaves far more dangling bonds than a real film has, and the composition may really crystallise or unmix. VASP then calculated the cells in r²SCAN+rVV10 at one k-point, without spin. A cell counts as relaxed if no force is over 0.15 eV/Å. A learned potential proposes how the ions follow a strain or a field, and directions in which it slides are pinned. That can leave one cell's modulus a fifth too high. The moduli are Voigt's averages, an upper bound. Neighbours are counted within 0.4 Å of the sum of their covalent radii but not across four-membered rings, and their means are over the atoms other than hydrogen. The mean bond length averages each kind of bond's median, and leaves out bonds to hydrogen. The formation energy is from the elements' crystals and molecules, whose runs had their own cutoff and k-meshes, with no correction. The electrons' responses are plain r²SCAN's. The spectrum is of independent electrons on a finer mesh, with the empty bands raised by HSE06's shift. The index is at 633 nm, from ε∞ in a finite field, with that spectrum's dispersion. A defect's absorption can pull a cell's index below √ε∞.", "check_against_measurements": {"summary": "Against measurements on deposited films, at their measured densities, this method's mean error, and its root-mean-square error in a change, were: Young's modulus 15% high and 31% (9 cases, and 4 with no value); index 31% high and 76% (10 cases, and 7 with no value); dielectric constant κ 4% low and 23% (13 cases, and 1 with no value). Over amorphous materials of all sorts, they were 1% high and 2% for 50 bond lengths, and 1% high and 13% for 53 coordination numbers. The index did no better than predicting no change. No formation energy or thermal conductivity was compared.", "properties": {"Young's modulus": {"bar": "missed, with an error in a change of 31%, against a bar of 22% and 143% for predicting no change", "least_change_taken_as_resolved": "37%"}, "dielectric constant κ": {"bar": "missed, with an error in a change of 23%, against a bar of 15% and 40% for predicting no change", "least_change_taken_as_resolved": "27%"}, "mean bond length": {"bar": "missed, with an error in a change of 2.7% among films, against a bar of 2% and 22% for predicting no change", "least_change_taken_as_resolved": "4%"}, "mean coordination number": {"bar": "missed, with an error in a change of 13% (15% among films), against a bar of 10% and 69% for predicting no change", "least_change_taken_as_resolved": "17%"}}, "failed": {"refractive index": "an error in a change of 76%, against a bar of 3.5% and 18% for predicting no change"}}, "density_g_per_cm3": {"mean": 1.885, "standard_error": 0.0, "cells": 6}, "youngs_modulus_gpa": {"mean": 62.924, "standard_error": 1.353, "cells": 6}, "refractive_index": {"mean": 2.953, "standard_error": 0.039, "cells": 3}, "static_dielectric_constant": {"mean": 8.595, "standard_error": 0.108, "cells": 3}, "mean_coordination": {"mean": 3.76, "standard_error": 0.007, "cells": 6}, "mean_bond_length_angstrom": {"mean": 2.168, "standard_error": 0.004, "cells": 6}, "formation_energy_ev_per_atom": {"mean": -0.098, "standard_error": 0.006, "cells": 6}, "pressure_gpa": {"mean": -1.017, "standard_error": 0.216, "cells": 6}, "reuss_lower_bound_on_youngs_modulus_gpa": 58.207, "neighbours": {"H": {"N": {"number": 0.154, "median_distance_angstrom": 1.016}, "Si": {"number": 0.854, "median_distance_angstrom": 1.49}}, "N": {"H": {"number": 0.343, "median_distance_angstrom": 1.016}, "Si": {"number": 2.667, "median_distance_angstrom": 1.749}}, "Si": {"H": {"number": 0.481, "median_distance_angstrom": 1.49}, "N": {"number": 0.676, "median_distance_angstrom": 1.749}, "Si": {"number": 2.793, "median_distance_angstrom": 2.37}}}, "notes_on_the_results": {"remarks": ["Cell 3 gave no response to a field. Its ε∞ was very uneven or far too large, as a level in the gap can make it, and is left out.", "HSE06's highest filled and lowest empty levels at Γ, which may be a defect's, lie 1.73, 1.15, 0.84, 0.97 eV apart in the cells. It puts the six levels on each side of the gap 0.45 eV further apart, on average, than r²SCAN does.", "The cells' own indices are 3.015, 2.966, 2.881.", "These cells' mean spectrum absorbs at the index's wavelength (α is about 40,000 cm⁻¹), so that figure is the real part."]}, "run_times": ["melt and quenches on learned NEPs in LAMMPS, and an anneal on PET-MAD-S 1.6, 6 runs (129 atoms): 6,874 to 8,551 s each on 4 vCPUs (AMD EPYC).", "r²SCAN+rVV10 relaxation in VASP, 6 runs (129 atoms): 589 to 2,781 s each on 16 vCPUs (AMD EPYC, Intel Xeon).", "r²SCAN response to a field in VASP, 4 runs (129 atoms): 1,698 to 3,435 s each on 16 vCPUs (AMD EPYC).", "r²SCAN+rVV10 force constants in VASP, 4 runs (129 atoms): 968 to 1,192 s each on 16 vCPUs (AMD EPYC).", "r²SCAN+rVV10 elastic constants in VASP, 6 runs (129 atoms): 919 to 3,830 s each on 16 vCPUs (AMD EPYC, Intel Xeon).", "HSE06 levels in VASP, 4 runs (129 atoms): 145 to 189 s each on 16 vCPUs (AMD EPYC).", "r²SCAN optical spectrum in VASP, 4 runs (129 atoms): 879 to 1,558 s each on 16 vCPUs (AMD EPYC, Intel Xeon)."]}